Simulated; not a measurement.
{"material": "BeCu on β-Ga₂O₃(001)", "family": "contacts to zinc oxide and gallium oxide", "design": {"semiconductor": "beta-Ga2O3", "face": "(001)", "contact": "BeCu"}, "name": "BeCu on β-Ga₂O₃(001)", "semiconductor": "beta-Ga2O3", "semiconductor_face": "(001)", "contact": "BeCu", "contact_structure": "relaxed from COD 9008807", "contact_space_group": "Pm-3m", "spin": "none, so any magnetic order is left out", "terminating_element": null, "segregated_element": null, "method": "Periodic cells of alternating semiconductor and contact, each with two interfaces and its own orientation of the contact, which takes the strain. The learned potential PET-MAD chose each cell's endings and arrangement. The DFT code then relaxed all but the semiconductor's middle in r²SCAN (PAW, 480 eV). A barrier joins r²SCAN's Fermi level to the bulk's HSE06 band edges through the electrostatic potential in that middle. It and the interface energy are means of the cell's two interfaces. The interface energy is against the bulk semiconductor and the strained contact, whose strain energy is the learned potential's, at the chemical potentials given, which are in the middle of any range that is left free, and against the pure element for any added atoms. That with no reservoir has each cell at the potentials that favour it least, of those that the two crystals allow. A relaxation has settled once its forces are under 0.12 eV/Å and the next step promises under 0.03 eV, or once they are under 0.35 eV/Å and two steps have gained under 0.03 eV.", "check_against_measurements": {"summary": "This method failed its comparison with measurements on such contacts. Against published electron barriers of 28 contacts on ZnO and β-Ga₂O₃, it was 0.57 eV off (root mean square), and 0.28 eV too low on average. The difference between two contacts was 0.75 eV off, which is worse than the 0.25 eV of predicting none, as it makes barriers vary with the metal far more than measured ones do. Compounds and interface energies are unchecked. That comparison came before the search was made to favour stoichiometric faces, and a rerun of most of its cases was still worse than predicting none. The calculated gaps of ZnO and β-Ga₂O₃ are only 2.50 and 4.19 eV, against a measured 3.35 (as quoted in Allen's thesis, University of Canterbury, 2008) and 4.88 (as quoted by Mock et al., Physical Review B 96, 245205, 2017), so hole barriers are probably too low. So these values are this method's, and aren't known to be a real contact's.", "properties": {}}, "notes": ["every interface is clean and at 0 K; the search lets the outer 3 to 4 Å of each crystal mix, which for a reactive metal can take up most or all of the contact, as that may be only 11 Å thick", "the search is short and can miss the lowest arrangement, and the barriers have no image lowering or band bending", "the k-mesh is shifted to leave out the zone's centre, so states at a band's very edge aren't sampled; a negative barrier means that the Fermi level lies in the band, and its size is rough", "in choosing the cells, any more or less O than a stoichiometric face has was priced at whichever end of the semiconductor's range of chemical potentials favours it least"], "caution": "Some of these results are doubtful; see the notes after them.", "electron_barrier_eV": -0.13, "hole_barrier_eV": 4.32, "hse06_band_gap_eV": 4.19, "interface_energy_J_per_m2": -0.8, "interface_energy_with_no_reservoir_J_per_m2": 0.41, "values_are": "means over the cells", "cells_without_a_result": 0, "barrier_standard_error_eV": 0.27, "barrier_standard_error_is": "from the 0.27 eV by which such a contact's cells usually scatter", "chemical_potentials_against_the_elements_eV": {"Ga": -2.61, "O": -1.74, "Be": -0.11, "Cu": -0.11}, "cells": [{"contact_face": "(100)", "contact_strains_percent": [2.5, 1.7], "area_angstrom2": 74.5, "formula": "Be57Cu50Ga66O105", "electron_barrier_eV": -0.13, "hole_barrier_eV": 4.32, "interface_energy_J_per_m2": -0.8, "k_mesh": [4, 2, 1], "largest_force_eV_per_angstrom": 0.041, "relaxation_settled": true, "thickest_mixed_layer_angstrom": 1.6, "contact_atoms": 107, "contact_atoms_over_3.6_angstrom_from_the_semiconductors": 62, "structure_from_the_learned_potential": {"lattice_angstrom": [[-6.077, 0.0, 0.0], [0.0, -12.256, 0.0], [0.428, 2.362, 39.045]], "species": ["Be", "Be", "Be", "Be", "Be", "Be", "Be", "Be", "Be", "Be", "Cu", "Cu", "Cu", "Cu", "Cu", "Cu", "Cu", "Cu", "Cu", "Cu", "Ga", "Be", "Be", "Be", "Be", "Be", "Be", "Be", "Be", "Be", "O", "O", "Be", "O", "O", "O", "O", "O", "O", "Ga", "Ga", "O", "Ga", "Ga", "O", "O", "O", "Ga", "Ga", "Ga", "Ga", "O", "O", "O", "O", "O", "O", "O", "O", "Ga", "Ga", "Ga", "Ga", "O", "O", "O", "O", "Ga", "Ga", "Ga", "Ga", "O", "O", "O", "O", "O", "O", "O", "O", "Ga", "Ga", "Ga", "Ga", "O", "O", "O", "O", "Ga", "Ga", "Ga", "Ga", "O", "O", "O", "O", "O", "O", "O", "O", "Ga", "Ga", "Ga", "Ga", "O", "O", "O", "O", "Ga", "Ga", "Ga", "Ga", "O", "O", "O", "O", "O", "O", "O", "O", "Ga", "Ga", "Ga", "Ga", "O", "O", "O", "O", "Ga", "Ga", "Ga", "Ga", "O", "O", "O", "O", "O", "O", "O", "O", "Ga", "Ga", "Ga", "Ga", "O", "O", "O", "O", "Ga", "Ga", "Ga", "Ga", "O", "O", "O", "O", "O", "O", "O", "O", "Ga", "Ga", "Ga", "Ga", "O", "O", "O", "O", "Ga", "Ga", "Ga", "Ga", "O", "O", "O", "O", "O", "O", "O", "O", "Ga", "Ga", "Ga", "Ga", "O", "O", "O", "Ga", "O", "Ga", "Ga", "Ga", "O", "O", "O", "O", "Be", "O", "Be", "O", "O", "Be", "Be", "Be", "O", "O", "Ga", "Be", "Be", "Cu", "Cu", "Cu", "Cu", "Cu", "Cu", "Cu", "Cu", "Cu", "Cu", "Be", "Be", "Be", "Be", "Be", "Be", "Be", "Be", "Be", "Be", "Cu", "Cu", "Cu", "Cu", "Cu", "Cu", "Cu", "Cu", "Cu", "Cu", "Be", "Be", "Be", "Be", "Be", "Be", "Be", "Be", "Be", "Be", "Cu", "Cu", "Cu", "Cu", "Cu", "Cu", "Cu", "Cu", "Cu", "Cu", "Be", "Be", "Be", "Be", "Be", "Be", "Be", "Be", "Be", "Be", "Cu", "Cu", "Cu", "Cu", "Cu", "Cu", "Cu", "Cu", "Cu", "Cu"], "cartesian_positions_angstrom": [[-2.815, -4.608, -15.697], [-4.197, -8.277, -15.737], [-5.337, -5.785, -15.681], [-5.368, -11.94, -15.675], [-2.908, -10.745, -15.676], [-0.58, -9.59, -15.667], [-4.075, -2.069, -15.646], [-1.708, -0.828, -15.63], [-1.67, -6.836, -15.53], [-0.39, -3.504, -15.401], [-2.416, -8.823, -14.51], [-5.957, -7.78, -14.5], [-5.895, -1.454, -14.39], [-4.445, -3.891, -14.343], [-2.216, -2.58, -14.325], [-4.89, -10.132, -14.308], [-3.582, -0.251, -14.238], [-3.667, -6.486, -14.225], [-1.088, -11.46, -14.086], [-6.041, -5.536, -13.563], [-2.187, -4.803, -13.321], [-2.94, -10.601, -13.331], [-1.655, -7.231, -13.176], [-4.207, -8.494, -13.098], [-0.791, -9.376, -13.051], [-0.244, -3.258, -13.002], [-5.132, -11.459, -12.593], [-2.245, -0.562, -12.008], [-4.677, -1.336, -11.965], [-3.548, -6.636, -11.883], [-1.114, -8.202, -11.848], [-5.881, -2.369, -11.838], [-5.98, -7.128, -11.713], [-3.187, -1.8, -11.709], [-4.527, -7.914, -11.642], [-4.973, -12.169, -11.232], [-1.688, -12.176, -10.73], [-3.065, -6.02, -10.628], [-6.061, -6.06, -10.626], [-3.042, -2.762, -10.132], [-1.52, -8.92, -10.127], [-3.05, -9.938, -10.108], [-6.076, -2.884, -10.066], [-4.561, -8.93, -10.018], [-6.078, -9.953, -10.03], [-1.555, -3.804, -9.965], [-4.521, -3.805, -9.86], [-0.07, -11.874, -9.704], [-1.531, -5.706, -9.523], [-4.564, -5.676, -9.433], [-2.974, -11.774, -9.403], [-6.073, -1.431, -8.91], [-1.536, -7.606, -8.842], [-3.075, -1.428, -8.823], [-4.566, -7.597, -8.769], [-4.566, -11.612, -8.297], [-1.49, -11.626, -8.149], [-0.018, -5.509, -8.105], [-3.027, -5.524, -8.096], [-4.56, -1.289, -7.438], [-1.522, -1.266, -7.398], [-3.041, -7.421, -7.392], [0.001, -7.416, -7.389], [-3.041, -9.371, -7.233], [-1.519, -3.179, -7.18], [-6.069, -9.349, -7.201], [-4.568, -3.192, -7.146], [-4.562, -10.342, -6.833], [-3.039, -4.173, -6.798], [-1.51, -10.303, -6.792], [-0.01, -4.176, -6.784], [-4.556, -7.058, -6.264], [-3.05, -0.888, -6.282], [-1.52, -7.09, -6.278], [0.012, -0.902, -6.297], [-4.558, -10.78, -5.071], [-3.036, -4.643, -5.048], [-1.519, -10.779, -5.048], [-0.005, -4.654, -5.04], [-4.557, -7.505, -4.484], [-3.038, -1.377, -4.484], [-1.519, -7.505, -4.484], [0.0, -1.377, -4.484], [-4.557, -2.371, -4.196], [-3.038, -8.498, -4.196], [-1.519, -2.371, -4.196], [0.0, -8.498, -4.196], [-4.557, -4.28, -3.866], [-3.038, -10.408, -3.866], [-1.519, -4.28, -3.866], [0.0, -10.408, -3.866], [-4.557, -6.171, -3.178], [-3.038, -0.043, -3.178], [-1.519, -6.171, -3.178], [0.0, -0.043, -3.178], [-4.557, -10.242, -2.462], [-3.038, -4.115, -2.462], [-1.519, -10.242, -2.462], [0.0, -4.115, -2.462], [-4.557, -12.133, -1.775], [-3.038, -6.005, -1.775], [-1.519, -12.133, -1.775], [0.0, -6.005, -1.775], [-4.557, -1.787, -1.445], [-3.038, -7.915, -1.445], [-1.519, -1.787, -1.445], [0.0, -7.915, -1.445], [-4.557, -8.908, -1.156], [-3.038, -2.78, -1.156], [-1.519, -8.908, -1.156], [0.0, -2.78, -1.156], [-4.557, -5.652, -0.616], [-3.038, -11.78, -0.616], [-1.519, -5.652, -0.616], [0.0, -11.78, -0.616], [-4.557, -9.376, 0.616], [-3.038, -3.248, 0.616], [-1.519, -9.376, 0.616], [0.0, -3.248, 0.616], [-4.557, -6.119, 1.156], [-3.038, -12.247, 1.156], [-1.519, -6.119, 1.156], [0.0, -12.247, 1.156], [-4.557, -0.985, 1.445], [-3.038, -7.113, 1.445], [-1.519, -0.985, 1.445], [0.0, -7.113, 1.445], [-4.557, -2.894, 1.775], [-3.038, -9.022, 1.775], [-1.519, -2.894, 1.775], [0.0, -9.022, 1.775], [-4.557, -4.785, 2.462], [-3.038, -10.913, 2.462], [-1.519, -4.785, 2.462], [0.0, -10.913, 2.462], [-4.557, -8.857, 3.178], [-3.038, -2.729, 3.178], [-1.519, -8.857, 3.178], [0.0, -2.729, 3.178], [-4.557, -10.747, 3.866], [-3.038, -4.619, 3.866], [-1.519, -10.747, 3.866], [0.0, -4.619, 3.866], [-4.557, -0.401, 4.196], [-3.038, -6.529, 4.196], [-1.519, -0.401, 4.196], [0.0, -6.529, 4.196], [-4.557, -7.522, 4.484], [-3.038, -1.394, 4.484], [-1.519, -7.522, 4.484], [0.0, -1.394, 4.484], [-4.559, -4.262, 5.052], [-3.04, -10.362, 5.037], [-1.517, -4.253, 5.049], [0.001, -10.383, 5.062], [-4.561, -7.98, 6.281], [-3.041, -1.838, 6.281], [-1.517, -7.984, 6.276], [0.004, -1.825, 6.29], [-3.043, -10.885, 6.76], [-0.003, -10.892, 6.803], [-4.553, -4.696, 6.813], [-1.514, -4.678, 6.812], [-3.026, -5.693, 7.161], [-1.531, -11.828, 7.175], [-0.004, -5.687, 7.188], [-4.553, -11.815, 7.224], [-3.028, -7.59, 7.376], [-0.01, -7.588, 7.385], [-1.512, -1.5, 7.435], [-4.564, -1.502, 7.447], [-3.037, -9.534, 8.107], [-0.008, -9.522, 8.15], [-1.499, -3.382, 8.158], [-4.549, -3.403, 8.161], [-3.041, -1.321, 8.809], [-4.548, -7.427, 8.819], [-1.495, -7.534, 8.868], [-6.056, -1.294, 8.893], [-4.561, -9.294, 9.308], [-1.545, -9.433, 9.47], [-3.057, -3.205, 9.557], [-0.022, -3.165, 9.58], [-2.939, -5.118, 9.927], [-1.408, -11.241, 9.934], [-6.03, -5.12, 10.038], [-2.955, 0.027, 10.038], [-4.503, -11.186, 10.102], [-4.481, -6.067, 10.106], [-1.443, -6.142, 10.125], [-6.036, -0.13, 10.428], [-1.573, -2.853, 10.724], [-4.58, -2.894, 10.727], [-3.081, -9.156, 10.748], [-5.708, -9.158, 10.97], [-4.405, -10.108, 11.433], [-1.417, -7.256, 11.64], [-2.858, -7.912, 11.653], [-2.834, -0.726, 11.715], [-4.083, -6.939, 11.715], [-1.829, -1.899, 11.868], [-0.229, -8.201, 12.018], [-4.72, -3.212, 12.206], [-4.093, -10.802, 12.744], [-4.441, -4.568, 12.794], [-5.944, -1.002, 12.804], [-3.594, 0.015, 12.828], [-3.938, -5.97, 12.916], [-0.691, -2.805, 14.226], [-1.976, -6.576, 14.274], [-5.567, -11.257, 14.248], [-3.012, -4.044, 14.245], [-3.042, -10.055, 14.275], [-4.2, -1.665, 14.302], [-4.404, -7.759, 14.337], [-0.639, -8.868, 14.348], [-5.696, -5.217, 14.317], [-1.794, -0.454, 14.35], [-3.725, -5.939, 15.515], [-1.269, -10.782, 15.545], [0.052, -0.955, 15.537], [-0.094, -7.072, 15.587], [-1.328, -4.668, 15.575], [-3.64, -12.059, 15.561], [-2.523, -8.346, 15.597], [-2.472, -2.283, 15.604], [-4.932, -9.521, 15.658], [-4.915, -3.411, 15.627], [-0.644, -2.805, 16.872], [-4.276, -1.605, 16.894], [-1.825, -0.402, 16.901], [-5.526, -5.264, 16.872], [-3.125, -4.108, 16.876], [-0.684, -8.932, 16.936], [-4.336, -7.706, 16.943], [-1.911, -6.513, 16.927], [-5.483, -11.395, 16.852], [-3.083, -10.203, 16.869], [-2.471, -2.253, 18.175], [-0.004, -0.988, 18.183], [-3.671, -12.027, 18.184], [-1.278, -4.652, 18.165], [-4.907, -3.435, 18.191], [-2.514, -8.35, 18.207], [-0.076, -7.094, 18.216], [-3.733, -5.888, 18.221], [-1.249, -10.811, 18.18], [-4.906, -9.571, 18.197], [-0.647, -2.821, 19.478], [-4.266, -1.605, 19.491], [-1.848, -0.403, 19.488], [-5.548, -5.258, 19.498], [-3.094, -4.054, 19.498], [-0.67, -8.966, 19.496], [-4.326, -7.732, 19.52], [-1.904, -6.489, 19.514], [-5.499, -11.417, 19.482], [-3.081, -10.195, 19.493], [-2.466, -2.229, 20.818], [-0.013, -0.998, 20.764], [-3.655, -12.036, 20.804], [-1.289, -4.623, 20.776], [-4.879, -3.432, 20.798], [-2.499, -8.344, 20.807], [-0.078, -7.12, 20.787], [-3.744, -5.877, 20.807], [-1.262, -10.828, 20.786], [-4.914, -9.595, 20.791], [-0.604, -2.789, 22.078], [-4.286, -1.583, 22.11], [-1.797, -0.397, 22.132], [-5.593, -5.255, 22.062], [-3.063, -4.058, 22.146], [-0.675, -8.993, 22.069], [-4.35, -7.756, 22.11], [-1.9, -6.478, 22.064], [-5.515, -11.449, 22.087], [-3.087, -10.191, 22.087]]}, "structure_relaxed_in_r2scan": {"lattice_angstrom": [[-6.077, 0.0, 0.0], [0.0, -12.256, 0.0], [0.416, 2.333, 39.041]], "species": ["Be", "Be", "Be", "Be", "Be", "Be", "Be", "Be", "Be", "Be", "Cu", "Cu", "Cu", "Cu", "Cu", "Cu", "Cu", "Cu", "Cu", "Cu", "Ga", "Be", "Be", "Be", "Be", "Be", "Be", "Be", "Be", "Be", "O", "O", "Be", "O", "O", "O", "O", "O", "O", "Ga", "Ga", "O", "Ga", "Ga", "O", "O", "O", "Ga", "Ga", "Ga", "Ga", "O", "O", "O", "O", "O", "O", "O", "O", "Ga", "Ga", "Ga", "Ga", "O", "O", "O", "O", "Ga", "Ga", "Ga", "Ga", "O", "O", "O", "O", "O", "O", "O", "O", "Ga", "Ga", "Ga", "Ga", "O", "O", "O", "O", "Ga", "Ga", "Ga", "Ga", "O", "O", "O", "O", "O", "O", "O", "O", "Ga", "Ga", "Ga", "Ga", "O", "O", "O", "O", "Ga", "Ga", "Ga", "Ga", "O", "O", "O", "O", "O", "O", "O", "O", "Ga", "Ga", "Ga", "Ga", "O", "O", "O", "O", "Ga", "Ga", "Ga", "Ga", "O", "O", "O", "O", "O", "O", "O", "O", "Ga", "Ga", "Ga", "Ga", "O", "O", "O", "O", "Ga", "Ga", "Ga", "Ga", "O", "O", "O", "O", "O", "O", "O", "O", "Ga", "Ga", "Ga", "Ga", "O", "O", "O", "O", "Ga", "Ga", "Ga", "Ga", "O", "O", "O", "O", "O", "O", "O", "O", "Ga", "Ga", "Ga", "Ga", "O", "O", "O", "Ga", "O", "Ga", "Ga", "Ga", "O", "O", "O", "O", "Be", "O", "Be", "O", "O", "Be", "Be", "Be", "O", "O", "Ga", "Be", "Be", "Cu", "Cu", "Cu", "Cu", "Cu", "Cu", "Cu", "Cu", "Cu", "Cu", "Be", "Be", "Be", "Be", "Be", "Be", "Be", "Be", "Be", "Be", "Cu", "Cu", "Cu", "Cu", "Cu", "Cu", "Cu", "Cu", "Cu", "Cu", "Be", "Be", "Be", "Be", "Be", "Be", "Be", "Be", "Be", "Be", "Cu", "Cu", "Cu", "Cu", "Cu", "Cu", "Cu", "Cu", "Cu", "Cu", "Be", "Be", "Be", "Be", "Be", "Be", "Be", "Be", "Be", "Be", "Cu", "Cu", "Cu", "Cu", "Cu", "Cu", "Cu", "Cu", "Cu", "Cu"], "cartesian_positions_angstrom": [[-2.838, -4.589, -15.702], [-4.188, -8.258, -15.732], [-5.302, -5.743, -15.684], [-5.405, -11.885, -15.659], [-2.931, -10.71, -15.654], [-0.552, -9.563, -15.652], [-4.073, -2.071, -15.649], [-1.697, -0.793, -15.628], [-1.657, -6.781, -15.49], [-0.381, -3.502, -15.37], [-2.384, -8.787, -14.505], [-5.938, -7.748, -14.471], [-5.882, -1.44, -14.401], [-4.448, -3.886, -14.328], [-2.235, -2.555, -14.343], [-4.889, -10.106, -14.28], [-3.598, -0.245, -14.22], [-3.676, -6.477, -14.219], [-1.082, -11.426, -14.083], [-6.055, -5.541, -13.552], [-2.202, -4.779, -13.331], [-2.937, -10.567, -13.333], [-1.664, -7.205, -13.16], [-4.167, -8.459, -13.107], [-0.766, -9.345, -13.077], [-0.251, -3.243, -13.044], [-5.102, -11.498, -12.636], [-2.279, -0.547, -12.043], [-4.666, -1.351, -12.038], [-3.534, -6.615, -11.906], [-1.084, -8.202, -11.812], [-5.882, -2.367, -11.833], [-5.965, -7.102, -11.759], [-3.181, -1.81, -11.702], [-4.511, -7.899, -11.626], [-4.941, -12.178, -11.211], [-1.709, -12.192, -10.728], [-3.074, -6.038, -10.595], [-6.053, -6.085, -10.585], [-3.042, -2.78, -10.158], [-1.517, -8.92, -10.14], [-3.052, -9.93, -10.03], [-6.073, -2.886, -10.095], [-4.572, -8.925, -10.052], [-6.082, -9.96, -9.955], [-1.55, -3.807, -9.901], [-4.522, -3.803, -9.8], [-0.082, -11.895, -9.773], [-1.527, -5.715, -9.546], [-4.566, -5.686, -9.44], [-2.994, -11.788, -9.424], [-6.082, -1.437, -8.892], [-1.536, -7.621, -8.805], [-3.072, -1.449, -8.805], [-4.567, -7.621, -8.738], [-4.55, -11.635, -8.249], [-1.517, -11.639, -8.134], [-0.016, -5.521, -8.071], [-3.031, -5.533, -8.068], [-4.564, -1.281, -7.455], [-1.525, -1.266, -7.424], [-3.042, -7.421, -7.401], [-0.002, -7.419, -7.4], [-3.041, -9.36, -7.142], [-1.52, -3.173, -7.11], [-6.072, -9.348, -7.118], [-4.57, -3.18, -7.079], [-4.561, -10.353, -6.836], [-3.042, -4.172, -6.805], [-1.513, -10.324, -6.8], [-0.009, -4.179, -6.788], [-4.559, -7.054, -6.244], [-3.049, -0.895, -6.263], [-1.52, -7.081, -6.256], [0.006, -0.904, -6.28], [-4.558, -10.769, -5.042], [-3.036, -4.627, -5.025], [-1.519, -10.769, -5.023], [-0.004, -4.638, -5.017], [-4.557, -7.505, -4.484], [-3.038, -1.377, -4.484], [-1.519, -7.505, -4.484], [0.0, -1.377, -4.484], [-4.557, -2.371, -4.196], [-3.038, -8.498, -4.196], [-1.519, -2.371, -4.196], [0.0, -8.498, -4.196], [-4.557, -4.28, -3.866], [-3.038, -10.408, -3.866], [-1.519, -4.28, -3.866], [0.0, -10.408, -3.866], [-4.557, -6.171, -3.178], [-3.038, -0.043, -3.178], [-1.519, -6.171, -3.178], [0.0, -0.043, -3.178], [-4.557, -10.242, -2.462], [-3.038, -4.115, -2.462], [-1.519, -10.242, -2.462], [0.0, -4.115, -2.462], [-4.557, -12.133, -1.775], [-3.038, -6.005, -1.775], [-1.519, -12.133, -1.775], [0.0, -6.005, -1.775], [-4.557, -1.787, -1.445], [-3.038, -7.915, -1.445], [-1.519, -1.787, -1.445], [0.0, -7.915, -1.445], [-4.557, -8.908, -1.156], [-3.038, -2.78, -1.156], [-1.519, -8.908, -1.156], [0.0, -2.78, -1.156], [-4.557, -5.652, -0.616], [-3.038, -11.78, -0.616], [-1.519, -5.652, -0.616], [0.0, -11.78, -0.616], [-4.557, -9.376, 0.616], [-3.038, -3.248, 0.616], [-1.519, -9.376, 0.616], [0.0, -3.248, 0.616], [-4.557, -6.119, 1.156], [-3.038, -12.247, 1.156], [-1.519, -6.119, 1.156], [0.0, -12.247, 1.156], [-4.557, -0.985, 1.445], [-3.038, -7.113, 1.445], [-1.519, -0.985, 1.445], [0.0, -7.113, 1.445], [-4.557, -2.894, 1.775], [-3.038, -9.022, 1.775], [-1.519, -2.894, 1.775], [0.0, -9.022, 1.775], [-4.557, -4.785, 2.462], [-3.038, -10.913, 2.462], [-1.519, -4.785, 2.462], [0.0, -10.913, 2.462], [-4.557, -8.857, 3.178], [-3.038, -2.729, 3.178], [-1.519, -8.857, 3.178], [0.0, -2.729, 3.178], [-4.557, -10.747, 3.866], [-3.038, -4.619, 3.866], [-1.519, -10.747, 3.866], [0.0, -4.619, 3.866], [-4.557, -0.401, 4.196], [-3.038, -6.529, 4.196], [-1.519, -0.401, 4.196], [0.0, -6.529, 4.196], [-4.557, -7.522, 4.484], [-3.038, -1.394, 4.484], [-1.519, -7.522, 4.484], [0.0, -1.394, 4.484], [-4.556, -4.277, 5.03], [-3.039, -10.383, 5.018], [-1.516, -4.266, 5.026], [0.002, -10.396, 5.038], [-4.548, -7.977, 6.263], [-3.035, -1.842, 6.263], [-1.5, -7.984, 6.257], [0.007, -1.839, 6.266], [-3.033, -10.868, 6.778], [0.001, -10.875, 6.815], [-4.542, -4.708, 6.817], [-1.507, -4.684, 6.815], [-3.014, -5.709, 7.099], [-1.521, -11.838, 7.103], [0.004, -5.698, 7.124], [-4.549, -11.823, 7.156], [-3.005, -7.606, 7.396], [0.003, -7.596, 7.404], [-1.505, -1.5, 7.452], [-4.564, -1.506, 7.458], [-3.01, -9.518, 8.084], [0.025, -9.513, 8.126], [-1.498, -3.382, 8.134], [-4.538, -3.401, 8.131], [-3.043, -1.31, 8.791], [-4.534, -7.41, 8.797], [-1.476, -7.53, 8.85], [-6.062, -1.304, 8.852], [-4.514, -9.283, 9.293], [-1.453, -9.403, 9.601], [-3.076, -3.211, 9.57], [-0.045, -3.173, 9.597], [-2.947, -5.131, 9.884], [-1.403, -11.253, 9.889], [-6.04, -5.13, 9.983], [-2.95, 0.023, 10.071], [-4.494, -11.174, 10.052], [-4.489, -6.068, 10.15], [-1.454, -6.147, 10.153], [-6.03, -0.136, 10.453], [-1.594, -2.857, 10.703], [-4.597, -2.909, 10.703], [-3.087, -9.143, 10.734], [-5.773, -9.159, 10.899], [-4.416, -10.13, 11.396], [-1.414, -7.282, 11.62], [-2.864, -7.932, 11.724], [-2.827, -0.756, 11.715], [-4.101, -6.963, 11.719], [-1.865, -1.976, 11.939], [-0.206, -8.206, 12.068], [-4.753, -3.207, 12.22], [-4.084, -10.817, 12.678], [-4.458, -4.595, 12.71], [-5.948, -1.031, 12.814], [-3.573, 0.015, 12.858], [-3.941, -5.982, 12.944], [-0.749, -2.825, 14.16], [-1.983, -6.551, 14.259], [-5.609, -11.299, 14.22], [-3.009, -4.021, 14.197], [-3.015, -10.1, 14.227], [-4.181, -1.687, 14.266], [-4.4, -7.802, 14.298], [-0.638, -8.874, 14.302], [-5.735, -5.197, 14.258], [-1.806, -0.431, 14.352], [-3.767, -5.925, 15.459], [-1.254, -10.772, 15.556], [0.058, -0.963, 15.532], [-0.093, -7.052, 15.534], [-1.331, -4.66, 15.563], [-3.672, -12.069, 15.52], [-2.532, -8.357, 15.548], [-2.495, -2.277, 15.609], [-4.94, -9.562, 15.604], [-4.934, -3.395, 15.59], [-0.658, -2.802, 16.828], [-4.288, -1.594, 16.865], [-1.832, -0.399, 16.881], [-5.527, -5.252, 16.842], [-3.136, -4.114, 16.841], [-0.692, -8.916, 16.886], [-4.354, -7.713, 16.864], [-1.931, -6.518, 16.867], [-5.491, -11.405, 16.844], [-3.098, -10.211, 16.836], [-2.492, -2.257, 18.156], [-0.009, -0.986, 18.179], [-3.678, -12.032, 18.171], [-1.285, -4.656, 18.129], [-4.911, -3.416, 18.167], [-2.541, -8.354, 18.179], [-0.074, -7.076, 18.185], [-3.743, -5.908, 18.195], [-1.268, -10.797, 18.159], [-4.917, -9.563, 18.168], [-0.665, -2.822, 19.46], [-4.272, -1.6, 19.488], [-1.855, -0.4, 19.474], [-5.548, -5.247, 19.494], [-3.103, -4.074, 19.47], [-0.693, -8.951, 19.456], [-4.342, -7.727, 19.463], [-1.905, -6.489, 19.481], [-5.516, -11.4, 19.466], [-3.095, -10.2, 19.484], [-2.481, -2.229, 20.804], [-0.014, -0.99, 20.736], [-3.662, -12.03, 20.784], [-1.289, -4.626, 20.757], [-4.882, -3.415, 20.787], [-2.542, -8.349, 20.779], [-0.072, -7.115, 20.766], [-3.755, -5.901, 20.801], [-1.281, -10.818, 20.79], [-4.93, -9.574, 20.775], [-0.618, -2.784, 22.082], [-4.312, -1.568, 22.112], [-1.79, -0.404, 22.127], [-5.607, -5.251, 22.08], [-3.048, -4.081, 22.126], [-0.703, -8.969, 22.054], [-4.363, -7.759, 22.102], [-1.898, -6.486, 22.063], [-5.516, -11.437, 22.09], [-3.111, -10.191, 22.122]]}}], "notes_on_the_results": {"notes": ["in cell 1 one or more of the contact's atoms have at least four O neighbours, as in their oxide, which the mixed layer's thickness can miss; the barrier is that of this reacted interface", "in cell 1 the two interfaces together hold much more O than the semiconductor's formula gives, as the search could add and remove atoms; a real contact with less O to draw on could have another barrier", "at electron barriers under 0.31 eV the Fermi level is inside r²SCAN's own conduction band, whose electrons may hold the barrier up", "in its cell the two crystals have mixed, so the interface isn't abrupt: the barrier there is that of the mixed layer found, and not of the contact's own crystal and face, and the interface energy includes the heat of that reaction, as far as this thin cell and short search let it go", "the search could add or remove atoms at the chemical potentials given, as if from a reservoir, and the interface energy includes what that gained; had the two crystals been their only source, with pure elements left over, the same cells would give 0.41 J/m², or less if those elements reacted in turn", "the valence edge is the highest level on the k-mesh, without spin–orbit coupling, so the gap and the hole barrier may be a little over this method's converged values"]}, "run_times": ["structure search with the learned potential PET-MAD, 2 runs (203 to 278 atoms): 1,441 to 1,562 s each on 16 vCPUs (AMD EPYC).", "r²SCAN relaxation (278 atoms): 425 s on 16 vCPUs (Intel Xeon).", "r²SCAN single point (278 atoms): 1,960 s on 16 vCPUs (Intel Xeon)."]}